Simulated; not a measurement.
{"step": "Ti(C2H5)Cl3* → Ti(C2H4)Cl3* + H*", "face": "Al₃Ti(110)", "about": "Part of a network of reactions for the thermal atomic layer deposition of Al3Ti on itself. The slab was cut from the crystal at rev-vdW-DF2's lattice (a = 3.833, c = 8.610 Å), and is 8.1 Å thick, with its lowest 57% of atoms held and Al outermost. In rev-vdW-DF2 it had the lowest surface energy of 23 endings of 9 low-index faces that aren't polar, each in its smallest cell, at chemical potentials midway between those of the film's equilibria with its two neighbouring solids. In rev-vdW-DF2's tests of this slab with Cl, CO and an adatom, a finer k-mesh than the energies' moved an energy of adsorption by up to 0.03 eV (1.9%), a wider cell (where the site was the same) by 0.007 eV (0.5%), and more held layers by 0.07 eV (4.5%), where the percentages are of those energies' mean size.", "method": "Plane-wave PAW DFT in our DFT code. rev-vdW-DF2 made the structures and vibrations, from starts that learned potentials proposed, and r²SCAN+rVV10, optB88-vdW and RPBE are single points on those structures. optB88-vdW is close kin to rev-vdW-DF2, so their agreement shows little, and RPBE has no dispersion, so it binds large fragments too weakly. A star marks what is adsorbed. Each fragment is alone in its cell on a clean face, where a film that grows is crowded and rough. Energies are electronic, with no zero-point energy unless they say so. The slab is Al66Ti18, with its lowest 48 atoms held, in a cell of 1.40 nm² by 25 Å, with a dipole correction. Its k-mesh is 2×2 shifted for structures and 3×3 shifted for energies, which are extrapolated from a Gaussian smearing of 0.2 eV. Each energy had a search for lower electronic states. rev-vdW-DF2's also tested for a magnet, and the other methods have spin only where it found one. Wavenumbers are with the slab held still, so by the reduced mass the stretch of a bond to one of its atoms is too low, by up to about half where that atom is much the lighter. Reactants and products are each at their lowest found, and apart, from runs that aren't among those timed here. Atoms count as bonded within 1.22 times the sum of their covalent radii plus 0.1 Å, and hollows of different stacking aren't told apart.", "search": "The learned potential PET-MAD began 18 scans and 40 guesses with the bonds half made, and refined the lowest, which it also tried at 24 other places. Another learned potential climbed from 32 copies of the lowest tops. DFT tried 2 of the lowest paths, and a lower one may exist. Moves between sites and conformers are taken to be faster than the step. One calculator jumped between all these structures, which is the likely cause of any warning on its trajectory's energy.", "known_errors": ["Against 15 barriers of small molecules on Ru, Rh, Ir and NiAl, derived from measurements (three are those of functionals that match molecular beams, one of them RPBE), the mean absolute error was 0.41 eV (46% of the mean size) in rev-vdW-DF2, 0.50 (55%) in r²SCAN+rVV10, 0.35 (39%) in optB88-vdW and 0.16 (18%) in RPBE. On average rev-vdW-DF2 put the 7 from the gas 0.56 eV (77%) too low, the 5 splittings on the surface 0.29 eV (31%) too low and the 3 recombinations 0.28 eV (22%) too high. In rev-vdW-DF2, 29 differences between them of over 0.2 eV (0.87 on average) were 58% off, and 86% had the right sign. So rev-vdW-DF2 missed our pass mark (0.2 eV and 25%, with differences under 50% off and 85% right in sign). RPBE met it. Trends between faces are barely tested. No measured case had a halogen, a precursor or a large ligand, or was on Mo or a silicide.", "In all 26 whole reactions that were checked against tabulated enthalpies (of metal halides, carbonyls and RuO₄), all four methods put the way from the gaseous precursor to the film too far uphill, by a mean 1.6 to 1.9 eV a molecule (47% to 57% of the mean size). Their spread doesn't show this error, and how it's shared among the steps is unknown.", "A random 162 steps were searched again on PET-MAD alone, about three times as hard and from another seed. In rev-vdW-DF2 its top was over 0.1 eV lower (about 14% of a typical barrier) in 24, and that much higher in 11. Only 10 of the lower ones were converged saddles that lead to the products, and those were at most 0.5 eV lower.", "As a test of the program alone, VASP made r²SCAN+rVV10 single points on the same structures for 1099 steps of smaller fragments without spin. Its barriers differed from our DFT code's by a mean 0.004 eV (0.6% of their mean size), and by at most 0.03."], "outcome": "The top is a saddle that was converged on DFT's forces, with a negative curvature along its mode. DFT relaxations from its two sides gave the structures before and after it. Those could stop at 0.05 eV/Å, so either may be a shelf and no true minimum.", "top_above_the_reactants_eV": {"rev-vdW-DF2": 0.91, "r²SCAN+rVV10": 0.9, "optB88-vdW": 0.91, "RPBE": 0.84, "range": "0.07 eV, 8% of their mean size (0.01 eV without RPBE)"}, "reaction_energy_eV": {"rev-vdW-DF2": 0.37, "r²SCAN+rVV10": 0.38, "optB88-vdW": 0.38, "RPBE": 0.53, "range": "0.16 eV, 39% of their mean size (0.01 eV without RPBE)", "signs": "agree"}, "rates": {"about": "By transition-state theory, at kT/h over the highest in free energy of the top and the two sides, with no tunnelling, diffusion or count of equivalent paths. Where two fragments meet, a constant is per site, and is to be multiplied by both coverages. The adsorbate's atoms vibrate harmonically on a rigid slab, with imaginary modes and those under 50 cm⁻¹ raised to that, which understates the entropy of what is loosely bound.", "°C": [200, 300, 400], "forward": {"rev-vdW-DF2_zero_point_change_to_the_top_eV": -0.12, "rev-vdW-DF2_prefactor_over_the_top_at_300_°C_per_s": "8.7e+12", "log10_rate_constant_per_s": {"rev-vdW-DF2": [4.5, 6.0, 7.1], "r²SCAN+rVV10": [4.6, 6.1, 7.2], "optB88-vdW": [4.4, 6.0, 7.1], "RPBE": [5.2, 6.6, 7.6], "range": [0.8, 0.6, 0.5], "range_without_RPBE": [0.2, 0.1, 0.1]}}, "backward": {"rev-vdW-DF2_zero_point_change_to_the_top_eV": 0.03, "rev-vdW-DF2_prefactor_over_the_top_at_300_°C_per_s": "4.5e+13", "log10_rate_constant_per_s": {"rev-vdW-DF2": [7.5, 8.6, 9.4], "r²SCAN+rVV10": [7.7, 8.8, 9.5], "optB88-vdW": [7.5, 8.7, 9.5], "RPBE": [9.9, 10.6, 11.1], "range": [2.4, 2.0, 1.7], "range_without_RPBE": [0.2, 0.2, 0.1]}}}, "in_rev-vdW-DF2": {"apart": {"Ti(C2H5)Cl3*": "Ti to 4 Al and 1 Ti; C to 1 Al; Cl to 1 Al (×3)", "Ti(C2H4)Cl3*": "Ti to 4 Al and 1 Ti; C to 1 Al (×2); Cl to 1 Al (×3)", "H*": "H to 2 Al and 1 Ti"}, "along_the_path": {"before": {"eV_against_the_top_on_the_structures_mesh": -0.12, "parting_C5–H8_Å": 1.2, "bonded": "Ti to 4 Al and 1 Ti; Cl to 1 Al (×3)"}, "top": {"eV_against_the_top_on_the_structures_mesh": 0.0, "parting_C5–H8_Å": 1.57, "bonded": "Ti to 4 Al and 1 Ti; H to 1 Al; Cl to 1 Al (×3)"}, "after": {"eV_against_the_top_on_the_structures_mesh": -0.13, "parting_C5–H8_Å": 2.55, "bonded": "Ti to 4 Al and 1 Ti; H to 1 Al; Cl to 1 Al (×3)"}}, "at_the_top": {"bonds_to_the_slab_Å": {"Ti1–Al(s)": [2.89, 3.04, 3.08, 3.08], "Ti1–Ti(s)": [2.95], "H8–Al(s)": [1.91], "Cl9–Al(s)": [2.32], "Cl10–Al(s)": [2.31], "Cl11–Al(s)": [2.35]}, "own_bonds_Å": {"Ti1–C2": 2.36, "Ti1–C5": 2.52, "C2–C5": 1.4, "Ti1–H8": 1.85, "Ti1–Cl9": 2.5, "Ti1–Cl10": 2.49, "Ti1–Cl11": 2.48}, "bader_charge_e": -1.51, "bader_charges_e": {"Ti1": 1.37, "C2": -0.18, "C5": -0.09, "Cl9": -0.78, "Cl10": -0.78, "Cl11": -0.77}, "work_function_eV": {"clean": 4.3, "with_it": 4.29}, "d_band_centre_of_the_bonded_atoms_when_clean_eV": 1.23, "moment_of_the_cell_μB": 0.11, "largest_move_of_a_slab_atom_Å": 0.16, "wavenumbers_cm-1": "528i 46 63 72 104 121 143 145 162 182 187 191 246 253 276 293 377 426 478 742 802 858 1039 1114 1208 1245 1408 1430 1494 3018 3071 3097 3160", "structure_Å": "Ti1 0.00 0.00 1.71; C2 -0.42 0.36 4.00; H3 -0.81 -0.60 4.34; H4 0.53 0.67 4.43; C5 -1.28 1.31 3.44; H6 -1.02 2.37 3.50; H7 -2.35 1.10 3.37; H8 -1.17 1.42 1.87; Cl9 -1.81 -1.65 2.21; Cl10 1.72 1.69 2.31; Cl11 1.57 -1.77 2.45; Ti(s) 0.09 -0.10 -1.24; Al(s) -1.29 -2.24 0.03; Al(s) 1.50 2.06 0.04; Al(s) 1.48 -2.21 0.15; Al(s) -1.28 2.00 0.05"}}, "notes": ["Past the top further bonds part, to give TiHCl3* + C2H4*, so the path doesn't end at the equation's products, and any backward rate follows only from detailed balance."], "doubts": ["Some of these results are doubtful; see the notes after them."], "notes_on_the_results": {"doubts": ["The top has a moment in r²SCAN+rVV10 that differs from rev-vdW-DF2's by over 2 μB, so that energy may include the slab's own magnetism.", "The top had the program's warning on its electronic state: unconfirmed state."]}, "run_times": ["a search for a fragment's poses with the learned potential PET-MAD (95 atoms): 741 s on 16 vCPUs (AMD EPYC).", "a search for a step's saddles with the learned potential PET-MAD (95 atoms): 1,156 s on 16 vCPUs (AMD EPYC).", "rev-vdW-DF2 search for a saddle and its ends in our DFT code, with the learned potential PET-MAD choosing the steps (95 atoms): 1,098 s on 16 vCPUs (AMD EPYC).", "rev-vdW-DF2 relaxation of a slab in our DFT code (84 atoms): 22 s on 16 vCPUs (AMD EPYC).", "rev-vdW-DF2 single point on a slab in our DFT code, with a search for lower electronic states, 3 runs (84 to 95 atoms): 16 to 605 s each on 16 vCPUs (AMD EPYC, Intel Xeon).", "r²SCAN+rVV10 single point on a slab in our DFT code, with a search for lower electronic states, 2 runs (84 to 95 atoms): 87 to 1,076 s each on 16 vCPUs (AMD EPYC).", "optB88-vdW single point on a slab in our DFT code, with a search for lower electronic states, 2 runs (84 to 95 atoms): 23 to 856 s each on 16 vCPUs (AMD EPYC, Intel Xeon).", "RPBE single point on a slab in our DFT code, with a search for lower electronic states, 2 runs (84 to 95 atoms): 21 to 770 s each on 16 vCPUs (AMD EPYC, Intel Xeon).", "searches for saddles and their ends with a learned potential, and not DFT (95 atoms): 16 s on one shared H100.", "rev-vdW-DF2 force constants of an adsorbate by finite differences in our DFT code, 2 runs (95 atoms): 678 to 1,788 s each on 16 vCPUs (AMD EPYC, Intel Xeon)."]}